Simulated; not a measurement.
{"formula": "ZnAsF5", "space_group": "C2/c", "property": "relaxed structure and formation energy", "method": {"name": "r²SCAN", "program": "dft", "known_error": "On oxides and halides in our tests, it missed measured formation enthalpies by 0.07 eV per atom and volumes by 1% on average. Its competing phases and elements may have used any of our builds. Put on one zero, their energies agreed within 0.13 meV per atom in nine of ten, but about one magnetic run in fifty ended in another state."}, "notes": ["A learned potential took the relaxation's first steps, and DFT finished it. No distortion of lower symmetry was looked for, except any that an order of spins or orbitals brings, so the crystal may be unstable against one.", "The hull is built from a list of measured and predicted phases of these elements, in the same method. Most of those were relaxed by a learned potential and then loosely by DFT, which in a few left the potential's cell as it was.", "A label such as F1 counts that element's sites, in the structure's order.", "The formation energy is relative to hcp Zn, black As (not its usual form) and F₂ molecules.", "Our list of phases has no other structure of this formula, so none was compared.", "The gap of a halide in r²SCAN is typically 25 to 35% too narrow, by our tests."], "caution": "Some of these results are doubtful; see the notes after them.", "values": {"formation_energy_eV_per_atom": -2.312, "energy_above_hull_meV_per_atom": 96, "cohesive_energy_eV_per_atom": 3.56, "band_gap_eV": 5.29, "gap_is_direct": false, "least_direct_gap_eV": 5.3, "density_g_per_cm3": 4.2, "volume_Å3_per_atom": 13.28, "magnetic_order": "none", "dimensions_of_bonding": 3, "is_polar": false, "nearest_neighbours_Å": {"As–F": 1.77, "Zn–F": 1.91}, "neighbours": {"Zn": "6 F (2 at 1.91, 2 at 2.03 and 2 at 2.26 Å) [ZnF₆ octahedron, uneven bonds]", "As": "4 F (2 at 1.77 and 2 at 1.96 Å)", "F1": "2 Zn at 1.91 Å (142° apart)", "F2": "1 As at 1.77 Å and 1 Zn at 2.26 Å (As–F–Zn 134°)", "F3": "1 As at 1.96 Å and 1 Zn at 2.03 Å (As–F–Zn 133°)"}, "shortest_distances_of_other_pairs_Å": {"Zn–Zn": 3.61}, "lowest_mixture_of_other_formulas": [{"formula": "AsF3", "space_group": "Pna2_1", "share_of_atoms": 0.571, "formation_energy_eV_per_atom": -2.271, "structure_is_from": "the Materials Project"}, {"formula": "ZnF2", "space_group": "P4_2/mnm", "share_of_atoms": 0.429, "formation_energy_eV_per_atom": -2.591, "structure_is_from": "the Materials Project"}], "energy_above_that_mixture_meV_per_atom": 96}, "structure": {"cell": {"a": 7.144, "b": 7.391, "c": 7.218, "beta": 102.6}, "sites": [["Zn", "4a", 0, 0, 0], ["As", "4e", 0, 0.441, 0.25], ["F", "4e", 0, 0.9152, 0.25], ["F", "8f", 0.1027, 0.2704, 0.1307], ["F", "8f", 0.2216, 0.4242, 0.4632]], "relaxed_in": "r²SCAN", "before_relaxation": {"source": "a calculated one from the Alexandria database", "space_group": "C2/c", "cell": {"a": 8.426, "b": 7.081, "c": 7.533, "beta": 111.49}, "sites": [["Zn", "4a", 0, 0, 0], ["As", "4e", 0, 0.4856, 0.25], ["F", "4e", 0, 0.9217, 0.25], ["F", "8f", 0.0355, 0.3088, 0.091], ["F", "8f", 0.243, 0.4569, 0.4056]]}}, "notes_on_the_results": {"notes": ["The crystal's relaxation moved far from the starting structure.", "Through its 6 F, Zn shares corners with 2 Zn (Zn–F–Zn 142°) and 4 As. Through its 4 F, As shares corners with 4 Zn.", "No moments survive from a start with parallel spins.", "The band gap is indirect, from the zone-boundary point k = (0.5, 0.5, 0) to a point near k = (0.37, 0.59, 0.06). At their nearest, the two edges' k-points lie 0.14 Å⁻¹ apart. The least direct gap lies at a point near k = (0.43, 0.53, 0.05). Here k is in the reciprocal axes of the conventional cell."]}, "run_times": {"relaxation_and_ground_state": ["The learned potential PET-MAD, first guess at the structure, which DFT may not use (14 atoms): 10 s on 4 vCPUs (AMD EPYC).", "r²SCAN single point (14 atoms, 48 k-points, spin-polarised): 12 s on 4 vCPUs (AMD EPYC).", "r²SCAN relaxation, 2 runs (14 atoms): 14 s (50 k-points, 4 steps) and 25 s (48 k-points, 12 steps) on 4 vCPUs (AMD EPYC).", "r²SCAN relaxation (14 atoms, 240 k-points, 2 steps): 9 s on 16 vCPUs (AMD EPYC).", "r²SCAN single point with band energies (14 atoms, 50 k-points, bands at 105 k-points): 9 s on 16 vCPUs (AMD EPYC).", "r²SCAN single point with band energies, 2 runs (14 atoms, 50 k-points): 15 s (bands at 30 k-points) and 16 s (bands at 63 k-points) on 4 vCPUs (AMD EPYC).", "Together these used 11 vCPU-minutes."]}}